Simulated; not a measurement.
{"formula": "CaV4O4(PO4)4", "space_group": "P-1", "property": "relaxed structure and formation energy", "method": {"name": "r²SCAN+U (U = 1 eV on V)", "program": "dft", "known_error": "On oxides and halides with a U in our tests, it missed measured formation enthalpies by 0.03 eV per atom and volumes by 1% on average. Its competing phases and elements may have used any of our builds. Put on one zero, their energies agreed within 0.13 meV per atom in nine of ten, but about one magnetic run in fifty ended in another state."}, "notes": ["A learned potential took the relaxation's first steps, and DFT finished it. No distortion of lower symmetry was looked for, except any that an order of spins or orbitals brings, so the crystal may be unstable against one.", "The hull is built from a list of measured and predicted phases of these elements, in the same method. Most of those were relaxed by a learned potential and then loosely by DFT, which in a few left the potential's cell as it was.", "The energies of the metals with a U, and of O₂, F₂ and Cl₂, each have a shift that is fitted to measured formation enthalpies.", "A label such as V1 counts that element's sites, in the structure's order.", "The formation energy is relative to fcc Ca, V's fitted energy, black P (measured enthalpies usually start from red P or else from white P, which lies higher) and O₂'s fitted energy.", "In our tests on six oxides and oxyhalides of Ti or V with one d electron, the gap in r²SCAN with a U was 0.1 to 0.7 eV too narrow in three, but about 0.8 too wide in the three whose measured gaps are only 0.1 to 0.2 eV.", "r²SCAN+U can choose the wrong magnetic order, or give one to a crystal that really has none.", "A U can give moments to a compound with one d electron that really has none, as it does the metal SrVO₃, and VO₂, whose ions really pair."], "caution": "Some of these results are doubtful; see the notes after them.", "structure": {"cell": {"a": 5.326, "b": 7.23, "c": 10.143, "alpha": 98.91, "beta": 104.55, "gamma": 111.43}, "sites": [["Ca", "1a", 0, 0, 0], ["V", "1d", 0.5, 0, 0], ["V", "1h", 0.5, 0.5, 0.5], ["V", "2i", 0.2788, 0.7515, 0.2618], ["P", "2i", 0.0527, 0.9348, 0.6816], ["P", "2i", 0.4048, 0.5439, 0.8061], ["O", "2i", 0.108, 0.4355, 0.8219], ["O", "2i", 0.143, 0.8968, 0.8283], ["O", "2i", 0.1457, 0.276, 0.4272], ["O", "2i", 0.1332, 0.9442, 0.3191], ["O", "2i", 0.298, 0.864, 0.0975], ["O", "2i", 0.318, 0.0392, 0.6438], ["O", "2i", 0.3315, 0.6575, 0.4003], ["O", "2i", 0.3853, 0.5827, 0.6606], ["O", "2i", 0.4184, 0.5822, 0.1642], ["O", "2i", 0.4408, 0.2515, 0.0765]], "relaxed_in": "r²SCAN+U (U = 1 eV on V)", "before_relaxation": {"source": "a calculated one from the Materials Project", "space_group": "P-1", "cell": {"a": 5.402, "b": 7.352, "c": 10.351, "alpha": 98.87, "beta": 104.94, "gamma": 111.55}, "sites": [["Ca", "1a", 0, 0, 0], ["V", "1d", 0.5, 0, 0], ["V", "1h", 0.5, 0.5, 0.5], ["V", "2i", 0.2822, 0.7499, 0.2587], ["P", "2i", 0.0473, 0.9383, 0.6845], ["P", "2i", 0.4045, 0.5441, 0.8045], ["O", "2i", 0.1122, 0.4344, 0.8217], ["O", "2i", 0.1427, 0.9039, 0.8305], ["O", "2i", 0.1441, 0.2726, 0.4226], ["O", "2i", 0.1436, 0.9471, 0.3174], ["O", "2i", 0.2945, 0.8597, 0.0951], ["O", "2i", 0.3111, 0.046, 0.6479], ["O", "2i", 0.3331, 0.6575, 0.3993], ["O", "2i", 0.3797, 0.5763, 0.659], ["O", "2i", 0.4107, 0.5748, 0.1615], ["O", "2i", 0.4432, 0.2496, 0.0814]]}}, "values": {"formation_energy_eV_per_atom": -2.454, "energy_above_hull_meV_per_atom": 115, "band_gap_eV": 0.99, "density_g_per_cm3": 3.37, "volume_Å3_per_atom": 11.67, "magnetic_order": "ferromagnetic", "kind_of_order_is_decided_in_this_method": false, "net_moment_μB_per_formula_unit": 2.0, "dimensions_of_bonding": 3, "is_polar": false, "nearest_neighbours_Å": {"P–O": 1.52, "V–O": 1.66, "Ca–O": 2.2}, "neighbours": {"Ca": "6 O (2 at 2.20, 2 at 2.22 and 2 at 2.26 Å) [CaO₆ octahedron, angles 73 to 107°]", "V1": "6 O (2 at 1.78 and 4 at 2.03 Å, the nearest two 180° apart) [VO₆ octahedron, uneven bonds]", "V2": "6 O (2 at 1.85, 2 at 1.94 and 2 at 1.96 Å) [VO₆ octahedron]", "V3": "6 O (1 at 1.66 and 5 at 1.88 to 1.99 Å) [VO₆ octahedron, uneven bonds, angles 79 to 103°]", "P1 and P2": "4 O at 1.52 to 1.55 Å", "O1, O3, O4, O6, O8 and O9": "1 P at 1.52 to 1.55 Å and 1 V at 1.85 to 1.99 Å (P–O–V 137 to 162°)", "O2 and O10": "1 P at 1.53 to 1.54 Å, 1 V at 2.03 Å and 1 Ca at 2.20 to 2.22 Å", "O5": "2 V at 1.78 and 1.97 Å (151° apart) and 1 Ca at 2.26 Å", "O7": "2 V at 1.66 and 1.94 Å (149° apart)"}, "shortest_distances_of_other_pairs_Å": {"Ca–V": 2.66, "V–V": 3.47}, "lowest_mixture_of_other_formulas": [{"formula": "Ca(VO)2(PO4)2", "space_group": "Fdd2", "share_of_atoms": 0.517, "formation_energy_eV_per_atom": -2.728, "structure_is_from": "the Materials Project"}, {"formula": "VO(PO4)", "space_group": "P4/n", "share_of_atoms": 0.483, "formation_energy_eV_per_atom": -2.397, "structure_is_from": "the Materials Project"}], "energy_above_that_mixture_meV_per_atom": 115}, "notes_on_the_results": {"notes": ["Another state ties with parallel spins, which are shown by convention.", "The lowest orders that were compared lie within 1 meV per magnetic atom of each other, so in this method the crystal would order only below about 10 K, if at all, unless other pairs of spins couple more strongly.", "Through its 6 O, Ca shares faces with 2 V, and corners with 2 V and 4 P. Through its 6 O, V1 shares faces with 2 Ca, and corners with 2 V (V–O–V 151°) and 4 P. Through its 6 O, V2 shares corners with 2 V (V–O–V 149°) and 4 P. Through its 6 O, V3 shares corners with 1 Ca, 2 V (V–O–V 149 to 151°) and 4 P. Through its 4 O, each P shares corners with 1 Ca and 4 V.", "No other structure of this formula was found to lie lower.", "The magnetic order is undecided, since the lowest states are too close to rank with confidence.", "The gap depends on the order: in r²SCAN+U and on the same k-points, another state, with opposed spins and no net moment, has a gap that is 0.09 eV wider.", "Occupations of the d shells' natural orbitals, out of 1 for each spin, with U = 1 eV on V: V1, majority 0.98, 0.36, 0.31, 0.27, 0.23 and minority 0.32, 0.23 × 2, 0.21, 0.08; V2, majority 0.94, 0.33, 0.28, 0.25, 0.22 and minority 0.29, 0.27, 0.19, 0.17, 0.11; V3, majority 0.39, 0.34, 0.32, 0.30, 0.24 and minority 0.37, 0.32, 0.29, 0.28, 0.22.", "The electrons with a U may settle in several states, and this is the lowest that a search found in this cell.", "Whether the band gap is direct is left open, since the calculated cell is nearly 2 copies of a smaller one, whose bands it folds together."]}, "run_times": {"relaxation_and_ground_state": ["The learned potential PET-OMat, first guess at the structure, which DFT may not use (29 atoms): 10 s on 4 vCPUs (AMD EPYC).", "r²SCAN+U single point, 23 runs: from 8 s (29 atoms, 18 k-points, spin-polarised, light settings) to 79 s (58 atoms, 32 k-points, spin-polarised, light settings) on 16 vCPUs, summing to 14 min.", "r²SCAN+U search for the lowest filling of the orbitals, 2 runs (29 atoms, 8 k-points, spin-polarised, light settings): 29 s to 2.6 min each on 4 vCPUs.", "r²SCAN+U relaxation, 2 runs (29 atoms, spin-polarised): 29 s (64 k-points, 2 steps) and 45 s (30 k-points, 9 steps) on 16 vCPUs (AMD EPYC).", "r²SCAN+U single point with band energies, 2 runs (29 atoms, 120 k-points, spin-polarised): 51 s (bands at 59 k-points) and 74 s (bands at 228 k-points) on 16 vCPUs (AMD EPYC).", "Together these used 4.8 vCPU-hours."]}}